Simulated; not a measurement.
{"formula": "BaCoO2", "space_group": "P3_121", "property": "magnetic ordering temperature, exchange couplings and magnons", "method": {"name": "r²SCAN linear response, with a classical Monte Carlo", "program": "The DFT code and UppASD 6.0.2", "known_error": "On insulators it came within a fifth of the measured ordering temperature for 10 of 16 in our first test, but within a quarter for only 3 of 11 in a second, where it gave 0.5 to 5 times the measured one."}, "notes": ["The spins are turned slightly, with all the electrons free to relax, and the energy is mapped on E = −Σ J e·e over pairs of unit vectors, so a positive J favours parallel spins.", "The magnons are from linear spin-wave theory without anisotropy.", "The response is on a k-mesh of 75 points, with 252 empty bands and a smearing of 0.05 eV.", "The response leaves out the U with which the crystal was relaxed.", "The Curie–Weiss temperature is much rougher than an ordering temperature, and can have the wrong sign where couplings compete.", "A coupling's neighbours are the number of such pairs that an atom of its first site has, on average.", "With the same couplings, quantum spins S would have mean-field and Curie–Weiss temperatures (S + 1)/S times as large as these classical ones.", "The remaining notes are on the crystal's structure and ground state.", "In our tests on oxides, the gap in r²SCAN with a U missed measured ones by 0.5 eV on average, and was about as often too wide as too narrow.", "r²SCAN+U can choose the wrong magnetic order, or give one to a crystal that really has none."], "structure": {"cell": {"a": 5.886, "c": 6.731}, "sites": [["Ba", "3a", 0.346, 0, "1/3"], ["Co", "3b", 0.4152, 0, "5/6"], ["O", "6c", 0.1258, 0.7001, 0.959]], "relaxed_in": "r²SCAN+U (U = 2.3 eV on Co)", "starting_structure": "a calculated one from the Materials Project"}, "values": {"neel_temperature_K": 266, "mean_field_temperature_K": 409, "curie_weiss_temperature_K": -401, "model_keeps_the_order": true, "magnon_bandwidth_meV": 77, "fastest_magnon_speed_km_per_s": 27, "mean_spins_with_what_they_induce_μB": {"Co": 2.81}, "chief_couplings": [{"pair": "Co–Co", "distance_Å": 3.8, "neighbours": 4, "spins": "opposed", "J_meV": -26.1}, {"pair": "Co–Co", "distance_Å": 5.89, "neighbours": 4, "spins": "parallel", "J_meV": -0.31}, {"pair": "Co–Co", "distance_Å": 5.89, "neighbours": 2, "spins": "parallel", "J_meV": 0.2}, {"pair": "Co–Co", "distance_Å": 7.46, "neighbours": 2, "spins": "parallel", "J_meV": 1.3}]}, "measured": ["The measured magnetic order is antiferromagnetic, by magnetic susceptibility, on a powder (Diatta et al., Journal of the American Chemical Society, 2024).", "The measured Néel temperature is 335 K, by magnetic susceptibility, on a powder (Diatta et al., Journal of the American Chemical Society, 2024).", "A real order can be non-collinear, or repeat over a longer distance than any of the few arrangements that are calculated."], "ground_state": {"method": "r²SCAN+U", "program": "dft", "energy_above_hull_meV_per_atom": 0, "magnetic_order": "antiferromagnetic"}, "notes_on_the_results": {"notes": ["In this calculation it is an insulator.", "All of one atom's couplings add up to: Co +106 meV. In such a sum each counts as positive where it favours this order. The model fades them out between 7 and 14 Å, and each sum is of the faded ones, though the chief couplings are given whole. In the model, parallel spins lie 105 meV per spin above this order, with the structure held.", "In the model this order is stable against every small turn, so no spiral, canting or other order lies lower."]}, "run_times": {"this_property": ["r²SCAN single point (24 atoms, 50 k-points, spin-polarised, light settings): 43 s on 4 vCPUs (AMD EPYC).", "r²SCAN single point with exchange couplings (24 atoms, 75 k-points, spin-polarised): 10 min on 16 vCPUs (AMD EPYC).", "UppASD, classical Heisenberg Monte Carlo temperature scan with the model's ground state and spin waves (6 spins and 522 couplings per cell, supercells of some thousands of spins): 22 s on 16 vCPUs (AMD EPYC).", "Together these used 2.9 vCPU-hours."]}}